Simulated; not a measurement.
{"formula": "Sc7Sn3", "space_group": "Immm", "property": "relaxed structure and formation energy", "method": {"name": "r²SCAN", "program": "dft", "known_error": "On alloys and other crystals with few anions or none in our tests, it missed measured formation enthalpies by 0.05 eV per atom and volumes by 1.5% on average. Its competing phases and elements may have used any of our builds. Put on one zero, their energies agreed within 0.13 meV per atom in nine of ten, but about one magnetic run in fifty ended in another state."}, "notes": ["A learned potential took the relaxation's first steps, and DFT finished it. No distortion of lower symmetry was looked for, except any that an order of spins or orbitals brings, so the crystal may be unstable against one.", "The values with spin–orbit coupling rest on a further run, with no atom moved and the spins started along c. All the others leave it out.", "The hull is built from a list of measured and predicted phases of these elements, in the same method. Most of those were relaxed by a learned potential and then loosely by DFT, which in a few left the potential's cell as it was.", "In our tests the cohesive energies of 22 transition metals missed by 0.4 eV per atom on average, and a compound carries its elements' errors in proportion.", "The states at the Fermi level are averaged over about 0.1 eV.", "A label such as Sc1 counts that element's sites, in the structure's order.", "The formation energy is relative to hcp Sc (ferromagnetic in r²SCAN, unlike the real metal; the moments lower that metal by about 40 meV per Sc atom) and grey Sn.", "Our list of phases has no other structure of this formula, so none was compared.", "r²SCAN puts grey tin, the reference for Sn, about 0.1 eV per atom too far below white tin, the metal (against the real difference in Mehl et al., arXiv:2010.07168). So a metal's formation energy can be about 0.1 eV too high for each Sn atom, as our fit to measured intermetallics also finds, with a wide scatter. That changes its energy above the hull only where elemental Sn is a competing phase.", "r²SCAN can give a metal moments that are too large, or that the real one lacks, and can choose the wrong order."], "caution": "Some of these results are doubtful; see the notes after them.", "structure": {"cell": {"a": 4.865, "b": 6.238, "c": 15.075}, "sites": [["Sc", "2a", 0, 0, 0], ["Sc", "4j", 0.5, 0, 0.3021], ["Sc", "8l", 0, 0.2506, 0.3931], ["Sn", "2d", 0.5, 0, 0.5], ["Sn", "4i", 0, 0, 0.1978]], "relaxed_in": "r²SCAN", "before_relaxation": {"source": "a calculated one from the Alexandria database", "space_group": "C2/m", "cell": {"a": 16.464, "b": 4.591, "c": 6.294, "beta": 103.88}, "sites": [["Sc", "2a", 0, 0, 0], ["Sc", "4i", 0.2078, 0, 0.632], ["Sc", "4i", 0.3821, 0, 0.159], ["Sc", "4i", 0.4134, 0, 0.6804], ["Sn", "2c", 0, 0, 0.5], ["Sn", "4i", 0.1863, 0, 0.1377]]}}, "values": {"formation_energy_eV_per_atom": -0.573, "energy_above_hull_meV_per_atom": 34, "cohesive_energy_eV_per_atom": 4.37, "band_gap_eV": 0.0, "states_at_fermi_level_per_eV_per_atom": 0.67, "unenhanced_sommerfeld_coefficient_mJ_per_K2_per_mol_of_atoms": 1.58, "density_g_per_cm3": 4.87, "volume_Å3_per_atom": 22.88, "magnetic_order": "ferromagnetic", "kind_of_order_is_decided_in_this_method": true, "net_moment_μB_per_formula_unit": 6.04, "formation_energy_with_spin_orbit_eV_per_atom": -0.573, "band_gap_with_spin_orbit_eV": 0.0, "states_at_fermi_level_with_spin_orbit_per_eV_per_atom": 0.66, "dimensions_of_bonding": 3, "is_polar": false, "nearest_neighbours_Å": {"Sc–Sn": 2.9, "Sc–Sc": 3.11}, "neighbours": {"Sc1": "4 Sn (2 at 2.98 and 2 at 3.12 Å) and 8 Sc at 3.31 Å [cuboctahedron]", "Sc2": "5 Sn (2 at 2.90, 1 at 2.98 and 2 at 3.12 Å) and 6 Sc (4 at 3.20 and 2 at 3.33 Å)", "Sc3": "8 Sc at 3.11 to 3.33 Å and 5 Sn (2 at 3.20, 2 at 3.31 and 1 at 3.33 Å)", "Sn1": "12 Sc (2 at 2.98, 2 at 3.12 and 8 at 3.31 Å) [cuboctahedron]", "Sn2": "11 Sc at 2.90 to 3.33 Å"}, "lowest_mixture_of_other_formulas": [{"formula": "Sc3Sn", "space_group": "P6_3/mmc", "share_of_atoms": 0.6, "formation_energy_eV_per_atom": -0.509, "structure_is_from": "the Materials Project"}, {"formula": "Sc5Sn3", "space_group": "P6_3/mcm", "share_of_atoms": 0.4, "formation_energy_eV_per_atom": -0.753, "structure_is_from": "the Materials Project"}], "energy_above_that_mixture_meV_per_atom": 34}, "notes_on_the_results": {"notes": ["The crystal's relaxation moved far from the starting structure.", "The crystal's relaxation began in space group C2/m with 10 atoms in the primitive cell, and ended within 0.03 Å of the higher symmetry of space group Immm."]}, "run_times": {"relaxation_and_ground_state": ["The learned potential PET-MAD, first guess at the structure, which DFT may not use (10 atoms): 10 s on 4 vCPUs (Intel Xeon).", "r²SCAN single point, 2 runs (10 atoms): 14 s (144 k-points, light settings) and 26 s (48 k-points, spin-polarised) on 4 vCPUs (Intel Xeon).", "r²SCAN single point, 23 runs (spin-polarised, light settings): from 6 s (10 atoms, 144 k-points) to 3.5 min (40 atoms, 36 k-points) on 16 vCPUs, summing to 10 min.", "r²SCAN relaxation, 11 runs: from 21 s (20 atoms, 80 k-points, spin-polarised, 5 steps) to 92 s (20 atoms, 100 k-points, spin-polarised, 5 steps) on 16 vCPUs, summing to 7.5 min.", "r²SCAN single point with band energies (10 atoms, 384 k-points, bands at 338 k-points, spin-polarised): 50 s on 16 vCPUs (AMD EPYC).", "r²SCAN single point with density of states (10 atoms, 72 k-points, 576-point k-mesh for the density of states, spin-polarised): 13 s on 16 vCPUs (AMD EPYC).", "r²SCAN+SOC single point with density of states (10 atoms, 72 k-points, 576-point k-mesh for the density of states): 61 s on 16 vCPUs (Intel Xeon).", "Together these used 5.4 vCPU-hours."]}}